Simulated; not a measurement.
{"formula": "LiScP2S6", "space_group": "P-31c", "property": "refractive index and optical absorption", "method": {"name": "r²SCAN+rVV10 by independent particles, moved to HSE06's gap, without excitons, local fields, phonons or spin–orbit coupling", "program": "dft", "known_error": "In our tests on 54 crystals with direct gaps over 1.2 eV, it missed the refractive index measured below the gap by 3% on average, while Abbe numbers were about a quarter too high, and absorption near the edge was often only half the measured."}, "notes": ["Local fields would lower the index and the absorption most for light polarised perpendicular to its layers. In our tests on four layered semiconductors, that index less the one within the layers was 0.2 to 0.6 too high, so a large birefringence may be half the real one, and a small one many times too small or of the wrong sign.", "The onsets share the error of HSE06's gap. In our tests on 150 semiconductors to which it gave 1 to 4 eV, HSE06 missed the measured gap by 0.3 eV on average, and was up to about 1 eV too narrow in ionic ones.", "Coordinates of k are in the reciprocal axes of the conventional cell.", "The remaining notes are on the crystal's structure and ground state.", "The gap in r²SCAN+rVV10 is typically 20 to 30% too narrow, by our tests."], "values": {"refractive_index_at_long_wavelengths": 2.39, "electronic_permittivity": 5.72, "refractive_index_at_589_nm": 2.52, "refractive_index_at_589_nm_by_polarisation": {"across c": 2.61, "along c": 2.32}, "birefringence_at_long_wavelengths": 0.245, "birefringence_at_589_nm": 0.288, "abbe_number": 14, "onset_of_direct_absorption_at_1_per_μm_eV": 3.23, "onset_above_band_gap_eV": 0.18, "onset_of_direct_absorption_at_10_per_μm_eV": 3.69, "direct_absorption_at_589_nm_per_μm": 0, "efficiency_of_an_ideal_solar_cell_0.5_μm_thick_by_direct_absorption_percent": 2.4}, "structure": {"cell": {"a": 6.107, "c": 12.87}, "sites": [["Li", "2c", "1/3", "2/3", 0.25], ["Sc", "2a", 0, 0, 0.25], ["P", "4f", "1/3", "2/3", 0.6651], ["S", "12i", 0.0183, 0.3403, 0.6236]], "relaxed_in": "r²SCAN+rVV10", "starting_structure": "a guess, made by putting other elements into another crystal's structure, and relaxing or resizing it with learned potentials"}, "ground_state": {"method": "r²SCAN+rVV10", "program": "dft", "energy_above_hull_meV_per_atom": 0, "magnetic_order": "none"}, "notes_on_the_results": {"notes": ["Every transition is moved up by 0.73 eV, which makes the least direct gap 3.18 eV, as in HSE06. The band gap in HSE06 is 3.05 eV, and without phonons nothing is absorbed between the two.", "The transition across r²SCAN+rVV10's least direct gap, at a point near k = (0.35, 0.25, 0.01), is forbidden or nearly so: its Kane energy 2|p|²/m is under 0.01 eV. The first transition at that point whose mean Kane energy is 1 eV or more lies 1.58 eV higher.", "Some polarisation reaches 1 per μm at 3.20 eV, and at 3.33 eV all of them do, a spread of 0.13 eV. By axis, it is first reached at 3.33 eV across c and 3.20 eV along c.", "Up to 10 eV, the mean ε₂, smoothed by 0.1 eV, has peaks of 9.0 at 5.9 eV, 8.1 at 7.1 eV and 7.5 at 9.6 eV.", "Sunlight (AM1.5G) offers 1.6 mA/cm² above the band gap of 3.05 eV, of which a film 500 nm thick on a mirror, with no reflection at its front, absorbs 0.9 by direct transitions. With only the radiative loss of a perfect absorber with that gap, a film's efficiency would be 2.4%."]}, "run_times": {"this_property": ["HSE06 single point with band energies (20 atoms, 32 k-points, bands at 2 k-points): 28 s on 16 vCPUs (AMD EPYC).", "r²SCAN+rVV10 single point with independent-particle optics (20 atoms, 48 k-points, 150 bands, k·p interpolation between the k-points): 47 s on 4 vCPUs (Intel Xeon).", "r²SCAN+rVV10 single point with independent-particle optics (20 atoms, 48 k-points, 1 k-point for the optics, 43 empty bands): 34 s on 4 vCPUs (Intel Xeon).", "Together these used 13 vCPU-minutes."]}}